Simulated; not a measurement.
{"formula": "BaNi(SO4)2", "space_group": "C2/m", "property": "effective masses", "method": {"name": "r²SCAN+U without spin–orbit coupling or phonons, as the bare bands' conductivity masses, averaged over each edge's carriers at 300 K", "program": "The DFT code and BoltzTraP2 26.3.1"}, "notes": ["A carrier's mass is the harmonic mean over directions.", "The distance to the next band is the least at one k-point, among the states within 0.1 eV of the edge.", "The masses are averaged over magnetic domains.", "The moments are held in their order, which a real crystal may have lost at 300 K. Another order, even of nearly the same energy, can halve or double a heavy mass.", "Values are capped at 50 mₑ. A heavier mass is only rough, and the interpolation's noise can make it far too light.", "These masses can depend strongly on the U, and with the same U two codes differed by a quarter in one of our tests. Real carriers in such a crystal may hop as small polarons, which are left out.", "The remaining notes are on the crystal's structure and ground state.", "In our tests on oxides of divalent Mn or Ni, the gap in r²SCAN with a U was mostly too narrow, by up to 1.8 eV.", "r²SCAN+U can choose the wrong magnetic order, or give one to a crystal that really has none."], "caution": "Some of these results are doubtful; see the notes after them.", "structure": {"cell": {"a": 8.174, "b": 5.219, "c": 7.735, "beta": 95.56}, "sites": [["Ba", "2a", 0, 0, 0], ["Ni", "2c", 0, 0, 0.5], ["S", "4i", 0.375, 0, 0.7051], ["O", "4i", 0.2444, 0, 0.5641], ["O", "4i", 0.3157, 0, 0.8813], ["O", "8j", 0.02, 0.268, 0.3053]], "relaxed_in": "r²SCAN+U (U = 2.4 eV on Ni)", "starting_structure": "a calculated one from the Alexandria database"}, "values": {"electron_mass_mₑ": "over 50", "electron_masses_by_direction_mₑ": {"along b": 32, "along [10−1]": 49, "at 4° from [101]": "over 50"}, "electron_density_of_states_mass_mₑ": 20, "effective_density_of_conduction_states_at_300_K_per_cm3": 2.2e+21, "distance_to_the_next_conduction_band_of_its_spin_eV": 0.04, "hole_mass_mₑ": 5.1, "hole_masses_by_direction_mₑ": {"along b": 2.8, "along a": 4.5, "normal to the ab plane": "over 50"}, "hole_density_of_states_mass_mₑ": 6.1, "effective_density_of_valence_states_at_300_K_per_cm3": 3.8e+20, "distance_to_the_next_valence_band_of_its_spin_eV": 0.06}, "ground_state": {"method": "r²SCAN+U", "program": "dft", "energy_above_hull_meV_per_atom": 16, "magnetic_order": "antiferromagnetic"}, "notes_on_the_results": {"notes": ["Electrons: 32.3 mₑ along b, 49.1 along [10−1] and 280 at 4° from [101], with a harmonic mean of 55. Their density-of-states mass, with all bands and valleys, is 19.6 mₑ. At the edge's own wavevector, the next band of its spin lies 0.09 eV higher. Among the states within 0.1 eV of the edge, that vertical distance falls to about 0.04 eV.", "Holes: 2.81 mₑ along b, 4.52 along a and 110 normal to the ab plane, with a harmonic mean of 5.12. Their density-of-states mass, with all bands and valleys, is 6.12 mₑ. At the edge's own wavevector, the next band of its spin lies 0.15 eV lower. Among the states within 0.1 eV of the edge, that vertical distance falls to about 0.06 eV.", "The magnetic cell is twice as large as the crystal's primitive cell. That folds the bands, so the next band can be the same one, brought from another wavevector."], "on_the_method": {"known_error": "We have no test on magnets or on bands as narrow as its electrons' and holes', whose masses depend strongly on the functional and the U, and whose real carriers often hop as small polarons."}}, "run_times": {"this_property": ["r²SCAN+U single point with band energies, 4 runs (24 atoms, 128 k-points, spin-polarised): from 85 s (bands at 101 k-points) to 1.7 min (bands at 320 k-points) on 16 vCPUs (AMD EPYC), summing to 6.2 min.", "BoltzTraP2, band interpolation and Boltzmann transport (24 atoms, 14 bands, 362 irreducible k-points): 6 s on 4 vCPUs (AMD EPYC).", "Together these used 99 vCPU-minutes."]}}